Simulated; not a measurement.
{"title": "A matched pair for the selective deposition of Mo: MoO₂Cl₂, with Si(nPr)(OMe)₃ as the inhibitor, on Mo(110) and on SiO₂", "precursor": "MoO₂Cl₂ [dichlorodioxomolybdenum]", "inhibitor": "Si(nPr)(OMe)₃ [trimethoxy(propyl)silane]", "co-reactant": "H₂ [hydrogen]", "series": ["Selective deposition: each precursor, after Si(nPr)(OMe)₃ [trimethoxy(propyl)silane], on two surfaces. The first is bare Mo(110), and the second is amorphous SiO₂ with 4.1 OH per nm²", "Selective deposition: MoO₂Cl₂ [dichlorodioxomolybdenum], after each inhibitor, on two surfaces. The first is bare Mo(110), and the second is amorphous SiO₂ with 4.1 OH per nm²", "Selective deposition: MoO₂Cl₂ [dichlorodioxomolybdenum], after Si(nPr)(OMe)₃ [trimethoxy(propyl)silane], on two surfaces. The first is bare Mo(110), and the second is each member in turn"], "method": "Plane-wave PAW DFT, on periodic slabs. Learned potentials quenched any glass and proposed the poses and paths, and r²SCAN+rVV10 refined the lowest, so it gives the structures, bond lengths and charges. The other functionals' energies are single points on those structures, with hybrids only where the slab has a gap. A lower pose or path may exist, and only a few sorts of first reaction were searched. On a layer those were up to three sorts at what is left of the surface, and one attack on the inhibitor.", "known_errors": "Such calculations failed our test of whether they predict a measured selectivity. A kinetic rule, which we fixed beforehand, turned their energies into a call of growth on one surface, on the other, or with no selectivity. It was right for 22 of 50 published cases (44%), where always saying “no selectivity” is right for 25. Of the 25 selective cases it got 6 and had 3 backwards, and it called 9 of the other 25 selective. Where all the functionals agreed it was right for 19 of 38. On 24 further cases it got 11, as does that same guess. This tests the slabs, the energies and that rule together, and says nothing of any one energy's accuracy. The simpler comparisons of rates that are given here weren't tested themselves, and neither they nor the methods' agreement should be read as a forecast of whether or where a film grows. Each surface is one small, ideal patch, which is taken to stay as it is. A rate is that of the most reactive site that was found, however scarce, so a face with few such sites can seem as reactive as one with many. Steps, grain boundaries, dirt, later reactions, the precursor's decomposition in the gas and the growth of nuclei are left out, so a ratio of first steps' rates isn't a film's selectivity. This method's transition states missed our check against measurements: r²SCAN+rVV10 put 18 of 19, mostly of small molecules on silicon and metals, lower against the gas than experiments do, and was off by 0.38 eV on average (76% of their mean size, or 3.7 decades in a rate at 250 °C), and rev-vdW-DF2 by 0.30 eV (59%). A second check judged r²SCAN+rVV10's mean errors by pass marks that we fixed beforehand. Its measurements are mostly of small molecules, and its desorptions mostly of weakly bound ones, near 200 K. The 55 free-energy barriers to desorption from metals were 22% off, mostly too high, which passes, but is no better than guessing one value for all (rev-vdW-DF2 was 30% off, mostly too low, and misses). Without Au and Ag r²SCAN+rVV10's error is 32%, which would miss. The 31 on bare oxides and graphite were 18% off, which passes (rev-vdW-DF2 was 29% off, and misses). The 20 prefactors of desorption were 1.5 decades off, mostly too high, which only just passes, but is no better than guessing one value for all. The 16 free-energy barriers to a first reaction on metals were 26% off, mostly too low, which misses (rev-vdW-DF2 was 26% off, mostly too low, and misses). The 14 free-energy barriers to a layer's decomposition on metals were 51% off, mostly too high, which misses, and is no better than guessing one value for all (rev-vdW-DF2 was 50% off, and misses). The worst was four times too high, in a perfect layer that left its fragments no free site, and 3 more layers gave no value. The 10 chances that a precursor reacts at a collision were 4.2 decades off, too high in 8, which misses, and is no better than guessing one value for all (rev-vdW-DF2 was 4.0 decades off, too high in 8, and misses). About half of those references are our estimates from the dose that saturates a face, whereas the calculation is for its best site. The 12 chances that H₂ or CH₄ reacts at a collision with a metal were 1.6 decades off, too high in 12, which passes (rev-vdW-DF2 was 1.0 decades off, too high in 10, and passes). The 43 full layers' densities were 27% off, which misses. On metals the outcome was right for 42 of 43 molecules that react on heating, and 18 of 27 that leave whole, which misses. Another 5 of its slowest cases hadn't ended. No rate was checked for a precursor of Mo, Ru or Hf, on a native oxide, or for any precursor on a layer. The SiO₂ slab isn't in its lowest form. The values here count from the slab as it was prepared, unless they say otherwise.", "definitions": "Energies are electronic ones, in eV, with no zero-point term. A binding energy, a top and a reaction energy count from the surface and the molecule apart, and are negative where they lie lower. A reaction's top is its highest saddle, or what stands in for one, and its products may lie higher still. Its barrier is that top above the whole molecule's bound state, as it's given. No barrier was searched between that state and the gas or a path's start, so the desorption barrier is taken as the binding's size. A reaction's values are those of the site where its path was followed, and its product may lie lower at another. A table of the fastest reaction's rates takes each method's own fastest at each temperature. But on a layer each reaction's way in from the gas was followed too, and gives the top where it's the harder step. A layer's loss counts from the intact layer, with any co-reactant apart. It's that of one of the better-held molecules, so a weaker one may go sooner, and the last ones later. A method that has no value for it is given r²SCAN+rVV10's in the fates. Those and the uptakes are a freshly dosed layer's, before any co-reactant. A star marks what is bound to the surface, and ·H a molecule or ligand that has taken up a hydrogen.", "rates": {"about": "Rates are by transition-state theory, from each named method's energies on r²SCAN+rVV10's structures, with a value for each temperature. The spread is the range of the methods' logarithms. rev-vdW-DF2 and optB88-vdW are close kin, so their agreement shows little. Gases are ideal, with their translation, rigid rotation, symmetry number and spin. Calculated vibrations are r²SCAN+rVV10's harmonic ones, of the whole molecule and of the surface's light atoms that it engages. A small imaginary one counts as real, and any under 50 cm⁻¹ is raised to that. Vibrations from the clean face are r²SCAN+rVV10's harmonic ones for the same sort of state without the inhibitor, so they leave out any entropy that crowding takes. Estimated vibrations come from a rule of ours, which turns a gas's rigid motions into soft vibrations and is fitted to calculated ones, so their prefactors are only typical ones. On 919 calculated states, most of them outside that fit, it misses the free energy's thermal part by 12% on average (about 13-fold in a rate at 280 °C), and by far more with bulky ligands, so it's shifted to match a like calculated state where there is one. Every site is taken to cover 0.2 nm², to match the calculated one, to ignore its neighbours and to trap each molecule that strikes it while it's empty. Desorption follows from that by detailed balance. “At once” marks a constant over kT/h, about 10¹³ s⁻¹, where this theory fails and no spread is given. A reaction's rate is how fast an unreacted site is converted for good, if that were its only reaction. A product can fall back until its by-product leaves, or until a further step uses it up, which is assumed to take a second. Only the time that a site spends unreacted is counted, so a rate can exceed that step's. A reaction with no barrier, whose product lies below the bound molecule, is taken straight from the gas, with no wait as that molecule, so its rate is an upper limit. A layer's group that leaves as a molecule counts as lost only once it's in the gas. An H atom that splits off an arriving molecule on a metal is assumed not to return. The rate includes the wait for a molecule, so it can't exceed the collisions, and methods that all reach that limit may still differ on the barrier. Tunnelling, other conformers and a weakly bound molecule's free gliding are left out, so the spread isn't the whole error. These are single steps on an ideal face, and not rates of growth.", "celsius": [250, 400, 550], "pressures_Pa": {"precursor": 10, "inhibitor": 100, "co-reactant": 100}}, "surfaces": {"Mo(110)": {"is": "bare Mo(110)", "work_function_eV": {"r²SCAN+rVV10": 4.74}}, "SiO₂": {"is": "amorphous SiO₂ with 4.1 OH per nm²", "note": "This is one patch of 1.5 nm² of one glass, whose sites differ from each other and from other patches'. It has strained small rings, and hollows about 5 Å deep.", "slab's_band_edges_from_the_vacuum_eV": {"r²SCAN+rVV10": {"highest_filled": -8.15, "lowest_empty": -1.93}, "HSE06-D3(BJ)": {"highest_filled": -9.09, "lowest_empty": -1.75}}}}, "precursor_on_the_clean_surfaces": {"Mo(110)": {"cell": "1.12 nm², 64 atoms before the gas, 3×3 k-points and 540 eV", "doubts": ["Some of these results are doubtful; see the notes after them."], "whole_molecule": {"held_by": "4 bonds between its Mo and the face's Mo, 4 bonds between its O and the face's Mo and 5 bonds between its Cl and the face's Mo", "shortest_distances_Å": {"its Mo to the face's Mo": 2.39, "its O to the face's Mo": 1.91, "its Cl to the face's Mo": 2.51}, "its_most_stretched_bond": "Mo–Cl, by 27%", "bader_charge_of_the_bound_molecule_e": -2.42, "binding_energy_eV": {"r²SCAN+rVV10": -5.06, "rev-vdW-DF2": -4.54, "optB88-vdW": -4.52, "spread": "0.54 eV (11%)"}, "vibrations": "calculated", "desorption": {"log10_prefactor_per_second_at_400_C": 17.6, "log10_rate_constant_per_second": {"r²SCAN+rVV10": [-30.1, -19.5, -12.7], "rev-vdW-DF2": [-25.1, -15.5, -9.5], "optB88-vdW": [-24.9, -15.4, -9.4], "spread": [5.2, 4.1, 3.3]}}}, "fastest_reaction_by_r²SCAN+rVV10_at_400_C": {"equation": "MoO₂Cl₂ → MoO₂Cl* + Cl*", "doubts": ["Some of these results are doubtful; see the notes after them."], "sort": "scission of its Mo–Cl bond", "bader_charge_of_the_gas's_atoms_at_its_end_e": -2.71, "reaction_energy_eV": {"r²SCAN+rVV10": -5.98, "rev-vdW-DF2": -5.35, "optB88-vdW": -5.3, "spread": "0.68 eV (11%)"}, "vibrations": "calculated", "notes_on_the_results": {"doubts": ["No barrier was found on the path to its product, so its rate is an upper limit.", "Its reaction energy is that of a lower form of the product, to which no way was calculated."]}}, "other_reactions": [{"equation": "MoO₂Cl₂ → MoOCl* + O* + Cl*, in which further bonds part too", "doubts": ["Some of these results are doubtful; see the notes after them."], "r²SCAN+rVV10": {"reaction_energy_eV": -6.15}, "notes_on_the_results": {"doubts": ["Another proposed path, which might be lower, came to nothing in DFT.", "One of its bonds parts where no saddle was located, so its saddle is that of another stage.", "Bonds other than its own changed too, and the energies include that."]}}], "notes_on_the_results": {"doubts": ["The bound molecule has a bond far longer than in the gas (Mo–Cl, by 27%), so it's only loosely called whole.", "The single point of the bound molecule has a force of 0.18 eV/Å, where the run that made its structure had 0.02. That run had no spin, and the single point has moments."]}}, "SiO₂": "It isn't given here."}, "inhibitor_on_the_clean_surfaces": {"Mo(110)": {"cell": "1.12 nm², 64 atoms before the gas, 3×3 k-points and 540 eV", "doubts": ["Some of these results are doubtful; see the notes after them."], "whole_molecule": {"held_by": "2 bonds between its Si and the face's Mo and 4 bonds between its O and the face's Mo", "shortest_distances_Å": {"its Si to the face's Mo": 2.6, "its O to the face's Mo": 2.15}, "its_most_stretched_bond": "Si–O, by 22%", "bader_charge_of_the_bound_molecule_e": -0.93, "binding_energy_eV": {"r²SCAN+rVV10": -2.03, "rev-vdW-DF2": -1.76, "optB88-vdW": -1.78, "spread": "0.27 eV (13%)"}, "vibrations": "calculated", "desorption": {"log10_prefactor_per_second_at_400_C": 21.2, "log10_rate_constant_per_second": {"r²SCAN+rVV10": [2.4, 6.6, 9.3], "rev-vdW-DF2": [5.0, 8.6, 10.9], "optB88-vdW": [4.8, 8.5, 10.8], "spread": [2.6, 2.0, 1.6]}}}, "fastest_reaction_by_r²SCAN+rVV10_at_400_C": {"equation": "Si(nPr)(OMe)₃ → SiC₅H₁₃O₂* + CH₂O* + H*, in which further bonds part too", "doubts": ["Some of these results are doubtful; see the notes after them."], "sort": "scission of one of its C–H bonds", "lengths_at_its_top_Å": {"C–H, parting": 1.49}, "bader_charge_of_the_gas's_atoms_at_its_end_e": -1.97, "reaction_energy_eV": {"r²SCAN+rVV10": -3.41, "rev-vdW-DF2": -3.03, "optB88-vdW": -2.95, "spread": "0.46 eV (13%)"}, "vibrations": "calculated and estimated", "log10_prefactor_per_second_at_400_C": 13.3, "notes_on_the_results": {"doubts": ["Bonds other than its own changed too, and the energies include that.", "Its reaction energy is that of a lower form of the product, to which no way was calculated."]}}, "other_reactions": [{"equation": "Si(nPr)(OMe)₃ → Si(nPr)(OMe)₂* + OMe*", "doubts": ["Some of these results are doubtful; see the notes after them."], "r²SCAN+rVV10": {"reaction_energy_eV": -3.01}, "notes_on_the_results": {"doubts": ["Another proposed path, which might be lower, came to nothing in DFT.", "Its reaction energy is that of a lower form of the product, to which no way was calculated."]}}], "notes_on_the_results": {"doubts": ["The bound molecule has a bond far longer than in the gas (Si–O, by 22%), so it's only loosely called whole."]}}, "SiO₂": {"whole_molecule": {"held_by": "2 hydrogen bonds between its O and the face's H", "shortest_distances_Å": {"its O to the face's H": 1.68}, "bader_charge_of_the_bound_molecule_e": 0.07, "binding_energy_eV": {"r²SCAN+rVV10": -1.42, "rev-vdW-DF2": -1.36, "optB88-vdW": -1.7, "HSE06-D3(BJ)": -1.54, "ωB97M-V": -1.47, "spread": "0.34 eV (24%)"}, "vibrations": "calculated", "desorption": {"log10_prefactor_per_second_at_400_C": 20.3, "log10_rate_constant_per_second": {"r²SCAN+rVV10": [7.8, 10.6, 12.4], "rev-vdW-DF2": [8.5, 11.1, 12.8], "optB88-vdW": [5.2, 8.5, 10.7], "HSE06-D3(BJ)": [6.7, 9.7, 11.6], "ωB97M-V": [7.4, 10.3, 12.1], "spread": [3.3, 2.6, 2.1]}}}, "fastest_reaction_by_r²SCAN+rVV10_at_400_C": {"equation": "O–H* + Si(nPr)(OMe)₃ → O–Si(nPr)(OMe)₂* + MeOH", "sort": "exchange of its OMe with the face's O–H", "lengths_at_its_top_Å": {"O–H, parting": 1.36, "Si–O, parting": 1.78, "H–O, forming": 1.08, "Si–O, forming": 2.09}, "reaction_energy_with_the_by_product_in_the_gas_eV": {"r²SCAN+rVV10": -0.9, "rev-vdW-DF2": -0.85, "optB88-vdW": -1.02, "HSE06-D3(BJ)": -1.0, "ωB97M-V": -0.91, "spread": "0.17 eV (19%)"}, "desorption_barrier_of_the_by_product_eV": {"r²SCAN+rVV10": 0.4, "rev-vdW-DF2": 0.32, "optB88-vdW": 0.43, "HSE06-D3(BJ)": 0.33, "ωB97M-V": 0.39, "spread": "0.11 eV (27%)"}, "vibrations": "calculated", "log10_prefactor_per_second_at_400_C": 12.0}}}, "inhibitor_layers": {"Mo(110)": {"form": "a layer of SiC₅H₁₃O₂ and CH₂O from Si(nPr)(OMe)₃, held by Si–Mo and O–Mo bonds (Si(nPr)(OMe)₃ → SiC₅H₁₃O₂* + CH₂O* + ½ H₂)", "doubts": ["Some of these results are doubtful; see the notes after them."], "molecules_in_the_cell": 3, "molecules_per_nm2": 2.0, "height_Å": 6.0, "bonds_to_the_face_of_its_largest_fragment": {"Si–Mo": {"for_each_molecule": 1.0, "mean_Å": 2.5}, "O–Mo": {"for_each_molecule": 1.7, "mean_Å": 2.25}}, "share_of_the_face_hidden_from_above": 0.97, "widest_opening_from_above_Å": 0.8, "widest_opening_with_one_missing_Å": 4.0, "energy_of_adding_the_first_eV": {"r²SCAN+rVV10": -2.9, "rev-vdW-DF2": -2.66, "optB88-vdW": -2.62, "spread": "0.28 eV (10%)"}, "loss_by_heat": {"equation": "C₅H₁₃O₂Si* → C₃H₇* + C₂H₆O₂Si*", "doubts": ["Some of these results are doubtful; see the notes after them."], "reaction_energy_eV": {"r²SCAN+rVV10": 0.28, "rev-vdW-DF2": 0.32, "optB88-vdW": 0.47, "spread": "0.19 eV (68%)"}, "vibrations": "calculated and estimated", "log10_rate_of_crossing_its_top_per_molecule_per_second": {"r²SCAN+rVV10": [5.1, 6.9, 8.1], "rev-vdW-DF2": [5.3, 7.1, 8.2], "optB88-vdW": [4.3, 6.2, 7.5], "spread": [1.0, 0.9, 0.7]}, "notes_on_the_results": {"doubts": ["By r²SCAN+rVV10 at 400 °C its product mostly falls back, so its rate of crossing is an upper limit on its decomposing by this path.", "A stretch of its way has no located saddle, and a higher one may lie there.", "In C₅H₁₃O₂Si* → C₃H₇* + C₂H₆O₂Si* nothing was followed to the gas. Its products lie where the path ended, which may be far above their lowest places. So the molecule may decompose nearly as fast as it crosses that top.", "Its molecules also rest on the face by a fully bonded N, O or S. Scissions at that atom weren't searched, so the layer may go far sooner than this."]}}, "loss_by_H₂": {"equation": "C₅H₁₃O₂Si* + H₂ → C₅H₁₄O₂Si + H*", "doubts": ["An estimate of a top's vibrations is raised by 0.07 eV at 500 K, which is the median excess of the calculated ones in like losses.", "Some of these results are doubtful; see the notes after them."], "reaction_energy_with_the_by_product_in_the_gas_eV": {"r²SCAN+rVV10": 1.07, "rev-vdW-DF2": 1.0, "optB88-vdW": 1.25, "spread": "0.25 eV (23%)"}, "vibrations": "calculated and estimated", "log10_rate_per_molecule_per_second": {"r²SCAN+rVV10": [-6.3, -3.9, -2.4], "rev-vdW-DF2": [-6.1, -3.8, -2.3], "optB88-vdW": [-6.0, -3.7, -2.2], "spread": [0.3, 0.2, 0.2]}, "notes_on_the_results": {"doubts": ["Its top has no imaginary vibration among the atoms that were moved, so it's very flat, or needs more of the face to move.", "Its saddle is very loose, or another motion's.", "A path with a saddle 1.15 eV lower was passed over, for its poorer product or its other stages.", "The layer is crowded, in that its weakest molecule gains 1.0 eV less than a lone one in r²SCAN+rVV10. Any one molecule's loss can relieve that, so a fast loss may only thin the layer."]}}, "notes_on_the_results": {"doubts": ["A lone molecule's first product reacted further as DFT relaxed it, and the layer is of what it became. In a crowded layer that might not happen.", "The program warned of the cell with 4 molecules (density in vacuum)."]}}, "SiO₂": {"form": "a layer of SiC₅H₁₃O₂ from Si(nPr)(OMe)₃, held by Si–O bonds, in place of some of the face's H (Si(nPr)(OMe)₃ + H* → SiC₅H₁₃O₂* + CH₄O)", "molecules_in_the_cell": 4, "molecules_per_nm2": 2.8, "height_Å": 4.7, "bonds_to_the_face": {"Si–O": {"for_each_molecule": 1.0, "mean_Å": 1.64}}, "hydrogen_bonds": {"the face's O–H to its O": {"for_each_molecule": 0.2, "mean_Å": 1.66}}, "share_of_the_face_hidden_from_above": 0.97, "widest_opening_from_above_Å": 0.7, "widest_opening_with_one_missing_Å": 4.2, "face's_protons_left_in_the_cell": {"O–H": 2}, "energy_of_adding_the_first_eV": {"r²SCAN+rVV10": -0.97, "rev-vdW-DF2": -0.94, "optB88-vdW": -1.12, "HSE06-D3(BJ)": -1.1, "ωB97M-V": -1.0, "spread": "0.18 eV (19%)"}, "loss_by_heat": {"equation": "C₅H₁₃O₂Si* + H* → C₃H₈ + C₂H₆O₂Si*", "doubts": ["The step C₅H₁₃O₂Si* + H* → C₃H₈ + C₂H₆O₂Si* uses up a cell's 2 remaining acidic H, so by itself it can take at most 2 of its 4 molecules, and only thins the layer.", "Some of these results are doubtful; see the notes after them."], "reaction_energy_with_the_by_product_in_the_gas_eV": {"r²SCAN+rVV10": -0.63, "rev-vdW-DF2": -0.66, "optB88-vdW": -0.49, "HSE06-D3(BJ)": -0.66, "ωB97M-V": -0.55, "spread": "0.17 eV (27%)"}, "vibrations": "calculated", "log10_rate_per_molecule_per_second": {"r²SCAN+rVV10": [-11.5, -6.1, -2.7], "rev-vdW-DF2": [-10.9, -5.7, -2.3], "optB88-vdW": [-11.9, -6.5, -3.0], "HSE06-D3(BJ)": [-12.1, -6.6, -3.1], "ωB97M-V": [-13.3, -7.5, -3.8], "spread": [2.4, 1.8, 1.5]}, "notes_on_the_results": {"doubts": ["A stretch of its way has no located saddle, and a higher one may lie there.", "The step C₅H₁₃O₃Si* + H* → C₅H₁₄O₃Si uses up a cell's 2 remaining acidic H, so by itself it can take at most 2 of its 4 molecules, and only thins the layer.", "The layer is crowded, in that its weakest molecule gains 0.3 eV less than a lone one in r²SCAN+rVV10. Any one molecule's loss can relieve that, so a fast loss may only thin the layer."]}}, "loss_by_H₂": {"equation": "C₅H₁₃O₂Si* + H₂ → C₅H₁₄O₂Si + H*", "doubts": ["Some of these results are doubtful; see the notes after them."], "reaction_energy_with_the_by_product_in_the_gas_eV": {"r²SCAN+rVV10": 2.1, "rev-vdW-DF2": 1.87, "optB88-vdW": 2.33, "HSE06-D3(BJ)": 1.99, "ωB97M-V": 2.19, "spread": "0.46 eV (22%)"}, "vibrations": "calculated", "log10_rate_per_molecule_per_second": {"r²SCAN+rVV10": [-22.1, -16.5, -12.9], "rev-vdW-DF2": [-21.6, -16.1, -12.6], "optB88-vdW": [-22.2, -16.6, -13.0], "HSE06-D3(BJ)": [-22.1, -16.5, -12.9], "ωB97M-V": [-22.9, -17.1, -13.5], "spread": [1.3, 1.0, 0.9]}, "notes_on_the_results": {"doubts": ["This is of H₂'s binding. No bound state of the whole molecule was found.", "The layer is crowded, in that its weakest molecule gains 0.3 eV less than a lone one in r²SCAN+rVV10. Any one molecule's loss can relieve that, so a fast loss may only thin the layer."]}}, "notes_on_the_results": {"doubts": ["By r²SCAN+rVV10 this form wouldn't be taken up in 100 s at 100 Pa and then stay for a second, between 100 and 300 °C, so the layer may not form."]}}}, "precursor_on_a_full_layer": {"Mo(110)": {"note": "These take the layer as given, though r²SCAN+rVV10 doesn't show it to stay at 250 or 400 or 550 °C.", "doubts": ["Some of these results are doubtful; see the notes after them."], "not_searched": ["The products of scission of its Mo–O bond didn't keep their bonds as DFT relaxed them."], "whole_molecule": {"held_by": "the charge that it has traded with the surface, with no bond or hydrogen bond, going by distances", "shortest_distances_Å": {"its Mo to an inhibitor's H": 3.06}, "height_of_its_Mo_above_the_undisturbed_layer's_highest_heavy_atom_Å": 0.1, "bader_charge_of_the_bound_molecule_e": -0.6, "binding_energy_eV": {"r²SCAN+rVV10": -1.1, "rev-vdW-DF2": -0.94, "optB88-vdW": -1.18, "spread": "0.24 eV (22%)"}, "vibrations": "estimated", "desorption": {"log10_prefactor_per_second_at_400_C": 16.4, "log10_rate_constant_per_second": {"r²SCAN+rVV10": [7.2, 9.3, 10.5], "rev-vdW-DF2": [8.8, 10.5, 11.6], "optB88-vdW": [6.4, 8.7, 10.1], "spread": [2.4, 1.8, 1.5]}}}, "notes_on_the_results": {"doubts": ["The whole precursor binds more strongly once it has entered between the inhibitors, which is listed as a reaction.", "The bound precursor is partly or wholly an ion, with no bond to the face or the layer. Such ions repel, so this binding holds only for about one to a cell, and doesn't show that they would fill the sites. No hybrid checked that transfer of charge, which semilocal functionals tend to overstate."]}}, "SiO₂": {"note": "These take the layer as given, though r²SCAN+rVV10 doesn't show it to stay at 250 or 400 or 550 °C.", "whole_molecule": {"held_by": "no bond or hydrogen bond, going by distances", "shortest_distances_Å": {"its Mo to an inhibitor's O": 3.37}, "height_of_its_Mo_above_the_undisturbed_layer's_highest_heavy_atom_Å": 1.4, "bader_charge_of_the_bound_molecule_e": -0.01, "binding_energy_eV": {"r²SCAN+rVV10": -0.43, "rev-vdW-DF2": -0.34, "optB88-vdW": -0.51, "HSE06-D3(BJ)": -0.48, "ωB97M-V": -0.46, "spread": "0.17 eV (40%)"}, "vibrations": "estimated", "desorption": {"log10_rate_constant_per_second": {"r²SCAN+rVV10": ["at once", "at once", "at once"], "rev-vdW-DF2": ["at once", "at once", "at once"], "optB88-vdW": [12.9, "at once", "at once"], "HSE06-D3(BJ)": ["at once", "at once", "at once"], "ωB97M-V": ["at once", "at once", "at once"]}}}, "fastest_reaction_by_r²SCAN+rVV10_at_400_C": {"equation": "O–H* + MoO₂Cl₂ → O–MoO₂Cl* + HCl", "sort": "exchange of its Cl with the face's O–H", "lengths_at_its_top_Å": {"O–H, parting": 1.36, "H–Cl, forming": 1.43, "Mo–O, forming": 2.05}, "reaction_energy_with_the_by_product_in_the_gas_eV": {"r²SCAN+rVV10": 0.54, "rev-vdW-DF2": 0.79, "optB88-vdW": 0.59, "HSE06-D3(BJ)": 0.56, "ωB97M-V": 0.37, "spread": "0.42 eV (78%)"}, "desorption_barrier_of_the_by_product_eV": "The products lie under 0.1 eV higher apart than where the path ended, which may be a strained state.", "vibrations": "calculated and estimated", "log10_prefactor_per_second_at_400_C": 11.4}, "other_reactions": [{"equation": "O–[C₅H₁₃O₂Si]* + MoO₂Cl₂ → O–MoOCl₂(O[C₅H₁₃O₂Si])*, where the inhibitor's group is in square brackets", "r²SCAN+rVV10": {"reaction_energy_eV": -0.25}, "notes_on_the_results": {"doubts": ["At 400 °C its product mostly falls back."]}}]}}, "precursor_on_a_layer_with_one_molecule_missing": {"Mo(110)": {"note": "These take the layer as given, though r²SCAN+rVV10 doesn't show it to stay at 250 or 400 or 550 °C.", "not_searched": ["No further reaction was searched, since in the learned potential the precursor reacts freely with the face itself."], "whole_molecule": {"held_by": "bonding of its Mo to the face's Mo, bonding of its O to the face's Mo and bonding of its Cl to the face's Mo", "shortest_distances_Å": {"its O to the face's Mo": 2.04, "its Mo to the face's Mo": 2.45}, "height_of_its_Mo_above_the_undisturbed_layer's_highest_heavy_atom_Å": -3.2, "bader_charge_of_the_bound_molecule_e": -2.03, "binding_energy_eV": {"r²SCAN+rVV10": -5.41, "rev-vdW-DF2": -4.88, "optB88-vdW": -4.97, "spread": "0.53 eV (10%)"}, "vibrations": "estimated", "desorption": {"log10_prefactor_per_second_at_400_C": 18.2, "log10_rate_constant_per_second": {"r²SCAN+rVV10": [-32.9, -21.5, -14.3], "rev-vdW-DF2": [-27.8, -17.5, -11.0], "optB88-vdW": [-28.6, -18.2, -11.6], "spread": [5.1, 4.0, 3.3]}}}, "fastest_reaction_by_r²SCAN+rVV10_at_400_C": {"equation": "MoO₂Cl₂ → MoO₂Cl* + Cl*", "doubts": ["Some of these results are doubtful; see the notes after them."], "sort": "scission of its Mo–Cl bond", "lengths_at_its_top_Å": {"Mo–Cl, parting": 3.04}, "reaction_energy_eV": {"r²SCAN+rVV10": -5.64, "rev-vdW-DF2": -5.07, "optB88-vdW": -5.12, "spread": "0.57 eV (10%)"}, "vibrations": "from the clean face and estimated", "log10_prefactor_per_second_at_400_C": 13.2, "notes_on_the_results": {"doubts": ["By r²SCAN+rVV10 at 400 °C its product mostly falls back, so its rate rests on the assumed further step, and would be higher if that is quicker, as when its parts move apart on the metal or one of them desorbs.", "Its saddle wasn't followed down to the reactants and the products."]}}}, "SiO₂": {"note": "These take the layer as given, though r²SCAN+rVV10 doesn't show it to stay at 250 or 400 or 550 °C.", "doubts": ["Some of these results are doubtful; see the notes after them."], "whole_molecule": {"held_by": "bonding of its Mo to the face's O", "shortest_distances_Å": {"its Mo to the face's O": 2.37}, "height_of_its_Mo_above_the_undisturbed_layer's_highest_heavy_atom_Å": -2.3, "bader_charge_of_the_bound_molecule_e": -0.08, "binding_energy_eV": {"r²SCAN+rVV10": -0.84, "rev-vdW-DF2": -0.66, "optB88-vdW": -0.93, "HSE06-D3(BJ)": -0.88, "ωB97M-V": -0.86, "spread": "0.27 eV (32%)"}, "vibrations": "estimated", "desorption": {"log10_prefactor_per_second_at_400_C": 17.6, "log10_rate_constant_per_second": {"r²SCAN+rVV10": [9.6, 11.4, 12.5], "rev-vdW-DF2": [11.3, 12.7, "at once"], "optB88-vdW": [8.6, 10.6, 11.9], "HSE06-D3(BJ)": [9.1, 11.0, 12.2], "ωB97M-V": [9.3, 11.2, 12.3], "spread": [2.7, 2.1, null]}}}, "fastest_reaction_by_r²SCAN+rVV10_at_400_C": {"equation": "O–H* + MoO₂Cl₂ → O–MoO₂Cl* + HCl", "sort": "exchange of its Cl with the face's O–H", "lengths_at_its_top_Å": {"O–H, parting": 1.23, "H–Cl, forming": 1.52, "Mo–O, forming": 2.05}, "reaction_energy_with_the_by_product_in_the_gas_eV": {"r²SCAN+rVV10": -0.23, "rev-vdW-DF2": -0.1, "optB88-vdW": -0.33, "HSE06-D3(BJ)": -0.33, "ωB97M-V": -0.35, "spread": "0.25 eV (109%)"}, "desorption_barrier_of_the_by_product_eV": {"r²SCAN+rVV10": 0.39, "rev-vdW-DF2": 0.37, "optB88-vdW": 0.43, "HSE06-D3(BJ)": 0.39, "ωB97M-V": 0.34, "spread": "0.09 eV (23%)"}, "vibrations": "calculated and estimated", "log10_prefactor_per_second_at_400_C": 13.2}, "notes_on_the_results": {"doubts": ["D3's coefficients for Mo switch near these structures, by a step of about 0.09 eV for each such atom, so HSE06-D3(BJ)'s values are less sure."]}}}, "comparison": {"about": "These are calculated steps on ideal slabs, and no forecast of whether or where a film grows, even where the methods agree. A rule that we built on such steps called 22 of 50 published cases of selective deposition rightly (44%), where always saying “no selectivity” gets 25. What follows comes from the same states as the rates above. The precursor's uptake is how often an empty site gains it for at least a second. Where the bound molecule stays that long, every collision is assumed to count, less any that a calculated saddle before that state turns back. Otherwise it's the collisions times the chance of its likeliest reaction that leaves its central atom there. It has a range where a product can fall back or carry that atom off, or where the whole molecule, if it ignored its neighbours, would fill most sites but leaves within a second, as the further step that uses that state up takes a second or no time. Where r²SCAN+rVV10 has a by-product leave within that second, its calculated exit is the further step, and gives no range. By our own criterion the inhibitor stays where a lone molecule takes the layer's form within 100 s at 100 Pa, and then can't return to the gas within a second. A form that loses an H to a metal, or an acidic one to a bare metallic nitride's N or a metal's adsorbed O (whose hop to the metal is assumed), stays instead unless it's over 0.2 eV uphill in free energy, with that H adsorbed or gone as H₂ at 0.1 Pa, and always where we lack the H's energy. The layer is then taken to be complete, unless heat removes one of its molecules, or takes one over the top of a scission on a metal (other than a β hydrogen's), within a second, which may only thin it, and the precursor then has no rate. Nor has it where a form that wouldn't last crosses such a top, or loses one of two fragments other than H, sooner than it returns to the gas. Otherwise, where no form stays the surface is taken to be clean, though a few molecules may still break there, and where only another form does, whose layer wasn't calculated, the precursor has no rate. A layer is full by our own cut-off on what a further molecule gains, and a missing molecule's site is as it was before the inhibitor came. Further bonds, cross-links and reactions of a molecule's leftover ligands are left out, and only a few sorts of loss were searched. A form that has given off a by-product is assumed not to return, though on a hydroxylated oxide it might, by taking a neighbouring OH's proton.", "the_inhibitor's_fate": {"Mo(110)": {"note": "These leave out a possible way of decomposing, which wasn't searched.", "r²SCAN+rVV10": ["thins or decomposes", "thins or decomposes", "thins or decomposes"], "rev-vdW-DF2": ["thins or decomposes", "thins or decomposes", "thins or decomposes"], "optB88-vdW": ["thins or decomposes", "thins or decomposes", "thins or decomposes"]}, "SiO₂": {"r²SCAN+rVV10": ["reacts too slowly to stay", "reacts too slowly to stay", "reacts too slowly to stay"], "rev-vdW-DF2": ["reacts too slowly to stay", "reacts too slowly to stay", "reacts too slowly to stay"], "optB88-vdW": ["stays", "stays", "reacts too slowly to stay"], "HSE06-D3(BJ)": ["reacts too slowly to stay", "reacts too slowly to stay", "reacts too slowly to stay"], "ωB97M-V": ["reacts too slowly to stay", "reacts too slowly to stay", "reacts too slowly to stay"]}}, "at_400_C": {"the inhibitor": "By r²SCAN+rVV10, on Mo(110) the inhibitor thins or decomposes, and on SiO₂ it reacts too slowly to stay. On Mo(110) heat breaks up a better-held molecule of the layer in very roughly 10^-7 s (C₅H₁₃O₂Si* → C₃H₇* + C₂H₆O₂Si*, +0.3 eV), though its fragments may rejoin. What that leaves can differ from the calculated gap. On Mo(110) the layer is of what a lone molecule went on to become (Si(nPr)(OMe)₃ → SiC₅H₁₃O₂* + CH₂O* + ½ H₂) after scission of one of its C–H bonds, which might not happen in a crowd. On SiO₂ the inhibitor would react in about 10^3.2 s, so a longer dose or a slightly lower barrier would leave some of it. By optB88-vdW, on SiO₂ it stays."}}, "run_times": {"about": "Measured hours of all the calculations that this pair draws on, most of which other records share. A card is a GPU.", "programs": ["dft", "dft", "PET-MAD-S 1.6.0", "simple-dftd3 1.7"], "r²SCAN+rVV10": {"core_hours": 2138.75, "card_hours": 0.33}, "rev-vdW-DF2": {"core_hours": 223.17}, "optB88-vdW": {"core_hours": 201.07}, "HSE06-D3(BJ)": {"core_hours": 0.26, "card_hours": 0.18}, "ωB97M-V": {"core_hours": 0.66, "card_hours": 0.37}, "searches, and other runs": {"core_hours": 624.83, "card_hours": 0.19}}}